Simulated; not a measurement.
{"formula": "LaZnB5O10", "space_group": "P2_1/c", "property": "surface energy and band edges", "of": {"face": "(1 0 -1)", "termination": "O, with O at 1.27 Å, B (out of BO2) at 1.36 Å, 2 O (out of BO2) at 1.58 Å, O at 1.83 Å, B at 2.13 Å, BO at 2.25 Å, Zn at 2.46 Å, B at 2.81 Å and LaO3 at 3.12 Å beneath it as cut"}, "method": {"name": "r²SCAN on a slab, with HSE06 for the band edges that are marked so", "program": "dft", "known_error": "In our tests on ten faces, ionisation energies were on average 0.4 eV off in HSE06 and 0.8 in r²SCAN, and up to 1.1 and 1.7 too low (MgO), and seven faces' affinities 0.3 and 0.4 eV off on average, and up to 0.9 and 1.2; the surface energy is untested."}, "notes": ["The band edges are the crystal's own, and leave out the face's states in the gap.", "The cut isn't flat, but goes round some atoms.", "The cut breaks 16.5 La–O (2.57 to 2.92 Å), 2.8 B–O (1.49 Å) and 2.8 Zn–O (2.08 Å) bonds per nm², for the two new faces together.", "The slab is bare and stoichiometric. A learned potential (PET-OMat) chose its cut and starting positions, from which r²SCAN relaxed it, with its middle held. A reconstruction may have been missed.", "The remaining notes are on the crystal's structure and ground state.", "The gap in r²SCAN is typically 20 to 30% too narrow, by our tests."], "caution": "Some of these results are doubtful; see the notes after them.", "structure": {"cell": {"a": 8.783, "b": 7.61, "c": 12.674, "beta": 131.26}, "sites": [["La", "4e", 0.0537, 0.1842, 0.2348], ["Zn", "4e", 0.4903, 0.5877, 0.8802], ["B", "4e", 0.0957, 0.6728, 0.6103], ["B", "4e", 0.1576, 0.5945, 0.0071], ["B", "4e", 0.2683, 0.0345, 0.0521], ["B", "4e", 0.3559, 0.5832, 0.2671], ["B", "4e", 0.4888, 0.1847, 0.9156], ["O", "4e", 0.0306, 0.7202, 0.9916], ["O", "4e", 0.085, 0.108, 0.9152], ["O", "4e", 0.1207, 0.5391, 0.8915], ["O", "4e", 0.2146, 0.7195, 0.2397], ["O", "4e", 0.2281, 0.5224, 0.6433], ["O", "4e", 0.3184, 0.6253, 0.5098], ["O", "4e", 0.3221, 0.5373, 0.1384], ["O", "4e", 0.3273, 0.0805, 0.8136], ["O", "4e", 0.4389, 0.1531, 0.4328], ["O", "4e", 0.44, 0.1545, 0.1276]], "relaxed_in": "r²SCAN", "starting_structure": "a measured one from the Crystallography Open Database", "slab": {"atoms": 204, "thickness_A": 26.3, "surface_cell": {"a": 7.61, "b": 9.54, "gamma": 90.0}}}, "values": {"surface_energy_J_per_m2": 0.93, "ionisation_energy_eV": 7.63, "electron_affinity_eV": 2.05, "ionisation_energy_hse06_eV": 8.46, "electron_affinity_hse06_eV": 1.28, "gap_at_face_eV": 4.51, "filled_surface_states_above_valence_top_eV": 0.7, "empty_surface_states_below_conduction_bottom_eV": 0.37, "tensile_surface_stress_averaged_over_directions_N_per_m": 0.4, "outer_atoms_move_out_from_slab_middle_A": {"O": -1.01}}, "ground_state": {"method": "r²SCAN", "program": "dft", "energy_above_hull_meV_per_atom": 0, "magnetic_order": "none"}, "notes_on_the_results": {"notes": ["Relaxing moves O atoms by up to 2.7 Å, so the values are of a face that has rearranged, and may no longer end as it was cut.", "Another cut of this face gives 0.84 J/m²."]}, "run_times": {"this_property": ["The learned potential PET-OMat, first guess at the structure, which DFT may not use (68 atoms): 18 s on 4 vCPUs (AMD EPYC).", "The learned potential PET-OMat, screening and relaxations of candidate slabs, 6 runs: from 8 s (at most 128 atoms) to 18 min (at most 200 atoms, 7 faces) on 16 vCPUs (AMD EPYC), summing to 30 min.", "r²SCAN relaxation in a fixed cell, 8 runs (6 k-points, cell with vacuum): from 70 s (136 atoms, 6 steps) to 3.7 min (204 atoms, 5 steps) on 16 vCPUs (Intel Xeon), summing to 18 min.", "r²SCAN single point, 15 runs: from 14 s (68 atoms, 3×3×3 k-mesh) to 2.5 min (204 atoms, 9 k-points, cell with vacuum) on 16 vCPUs (Intel Xeon), summing to 15 min.", "r²SCAN single point with band energies, 6 runs: from 8 s (68 atoms, 12 k-points, bands at 1 k-point) to 6.2 min (204 atoms, 9 k-points, bands at 17 k-points, cell with vacuum) on 16 vCPUs, summing to 17 min.", "HSE06 single point with band energies (68 atoms, 12 k-points, bands at 4 k-points): 1.8 min on 16 vCPUs (Intel Xeon).", "HSE06 single point, 4 runs (136 atoms, cell with vacuum): from 2.2 min to 5.4 min (both of those: 4 k-points) on 16 vCPUs, summing to 13 min.", "Together these used 25 vCPU-hours.", "These runs were for 4 cuts of its faces together."]}}